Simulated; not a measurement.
{"series": "recombinative desorption, as the site changes (reaction: Cl* + H* → HCl(g); crystal: Si; face: (001)-2×1; cover of the other sites: H; strain: strained by +3.0% in its plane)", "what_changes": "the site", "about": "These values are gathered from the members' own records, and the series may have further members that aren't given here. A pair of members is compared in the methods that have both. The methods disagree on it if two put it in opposite orders, each by more than any stated margin, and it's otherwise too close to tell if one is within that margin. Signs are counted likewise. A percentage is null where the mean size is within the margin. Agreement between methods doesn't show that they're right.", "quantities": [{"quantity": "the barrier from the lowest earlier minimum on the surface to the saddle, in eV", "methods_and_checks": [{"for": ["at neighbouring atoms of two dimers in one row (Si–Cl and Si–H)"], "about": "Plane-wave PAW DFT on slabs in the DFT code, with no zero-point terms. A learned potential proposed the structures, r²SCAN+rVV10 converged them, and any other method is a single point on those. This sort of step missed our check against measurements. Against 6 measured barriers to the desorption of H₂ from Si, Ge and diamond, and of HCl and HBr from Ge, with zero-point terms added and the lowest of our mechanisms for each, r²SCAN+rVV10 was off by 0.33 eV on average (15% of their mean size), and too high in 4. On the same structures the error was 0.34 eV (15%) in HSE06-D3(BJ), 0.43 eV (19%) in rev-vdW-DF2, 0.49 eV (21%) in RPBE. Of 8 differences over 0.3 eV between those cases, r²SCAN+rVV10 had the right sign in 8, and was off by 0.63 eV (39%) on average. Most of the references rest on desorption peaks with an assumed prefactor, and are uncertain by about 15%. The largest misses, on diamond, are each for one mechanism. RPBE has no dispersion term, so can put a state that dispersion binds, as it does a large adsorbed molecule, far too high. The methods' agreement is therefore also counted without it."}, {"for": ["at the two atoms of one dimer (Si–Cl and Si–H)", "with both atoms from the first of two neighbouring top atoms that aren't dimerised (SiH–Cl and SiH–H)", "with one atom from each of two neighbouring top atoms that aren't dimerised (SiH–Cl and SiH–H)"], "about": "Plane-wave PAW DFT on slabs in the DFT code, with no zero-point terms. A learned potential proposed the structures, r²SCAN+rVV10 converged them, and any other method is a single point on those. This sort of step missed our check against measurements. Against 6 measured barriers to the desorption of H₂ from Si, Ge and diamond, and of HCl and HBr from Ge, with zero-point terms added and the lowest of our mechanisms for each, r²SCAN+rVV10 was off by 0.33 eV on average (15% of their mean size), and too high in 4. On the same structures the error was 0.34 eV (15%) in HSE06-D3(BJ), 0.43 eV (19%) in rev-vdW-DF2, 0.49 eV (21%) in RPBE. Of 8 differences over 0.3 eV between those cases, r²SCAN+rVV10 had the right sign in 8, and was off by 0.63 eV (39%) on average. Most of the references rest on desorption peaks with an assumed prefactor, and are uncertain by about 15%. The largest misses, on diamond, are each for one mechanism. RPBE has no dispersion term, so can put a state that dispersion binds, as it does a large adsorbed molecule, far too high. The methods' agreement is therefore also counted without it. A value “on a cluster” is a hybrid's on the slab, corrected to the named method on a cluster that is cut from it, and so isn't independent of that hybrid's."}], "members": [{"member": "at neighbouring atoms of two dimers in one row (Si–Cl and Si–H)", "r²SCAN+rVV10": 2.97, "HSE06-D3(BJ)": 2.95, "rev-vdW-DF2": 2.73, "RPBE": 2.7}, {"member": "at the two atoms of one dimer (Si–Cl and Si–H)", "note": "The path rises with no saddle."}, {"member": "with both atoms from the first of two neighbouring top atoms that aren't dimerised (SiH–Cl and SiH–H)", "r²SCAN+rVV10": 2.75, "CCSD(T) on a cluster": 3.0, "HSE06-D3(BJ)": 2.74, "rev-vdW-DF2": 2.49, "RPBE": 2.39, "ωB97M-V": 2.99}, {"member": "with one atom from each of two neighbouring top atoms that aren't dimerised (SiH–Cl and SiH–H)", "r²SCAN+rVV10": 2.16, "CCSD(T) on a cluster": 2.43, "HSE06-D3(BJ)": 2.23, "rev-vdW-DF2": 2.01, "RPBE": 2.09, "ωB97M-V": 2.43}], "agreement": {"margin": 0.03, "all methods but RPBE and CCSD(T) on a cluster": {"on_each_member's_sign": {"agree": 3, "disagree": 0}, "on_each_pair's_order": {"agree": 3, "disagree": 0}}, "all methods": {"on_each_member's_sign": {"agree": 3, "disagree": 0}, "on_each_pair's_order": {"agree": 3, "disagree": 0}}, "HSE06-D3(BJ) against r²SCAN+rVV10": {"on_each_member's_sign": {"agree": 3, "disagree": 0}, "on_each_pair's_order": {"agree": 3, "disagree": 0}, "mean_difference": 0.0133, "mean_absolute_difference_as_percent_of_the_mean_size": 1.3, "mean_absolute_difference_in_changes_between_members_as_percent_of_their_mean_size": 11.1}, "rev-vdW-DF2 against r²SCAN+rVV10": {"on_each_member's_sign": {"agree": 3, "disagree": 0}, "on_each_pair's_order": {"agree": 3, "disagree": 0}, "mean_difference": -0.217, "mean_absolute_difference_as_percent_of_the_mean_size": 8.2, "mean_absolute_difference_in_changes_between_members_as_percent_of_their_mean_size": 13.6}, "ωB97M-V against r²SCAN+rVV10": {"on_each_member's_sign": {"agree": 2, "disagree": 0}, "on_each_pair's_order": {"agree": 1, "disagree": 0}, "mean_difference": 0.255, "mean_absolute_difference_as_percent_of_the_mean_size": 10.4, "mean_absolute_difference_in_changes_between_members_as_percent_of_their_mean_size": 5.1}, "RPBE against r²SCAN+rVV10": {"on_each_member's_sign": {"agree": 3, "disagree": 0}, "on_each_pair's_order": {"agree": 3, "disagree": 0}, "mean_difference": -0.233, "mean_absolute_difference_as_percent_of_the_mean_size": 8.9, "mean_absolute_difference_in_changes_between_members_as_percent_of_their_mean_size": 35.8}, "CCSD(T) on a cluster against r²SCAN+rVV10": {"on_each_member's_sign": {"agree": 2, "disagree": 0}, "on_each_pair's_order": {"agree": 1, "disagree": 0}, "mean_difference": 0.26, "mean_absolute_difference_as_percent_of_the_mean_size": 10.6, "mean_absolute_difference_in_changes_between_members_as_percent_of_their_mean_size": 3.4}}}, {"quantity": "the largest rise on the whole way from the reactants to the products, any desorption included, in eV", "methods_and_checks": [{"for": ["at neighbouring atoms of two dimers in one row (Si–Cl and Si–H)"], "about": "Plane-wave PAW DFT on slabs in the DFT code, with no zero-point terms. A learned potential proposed the structures, r²SCAN+rVV10 converged them, and any other method is a single point on those. This sort of step missed our check against measurements. Against 6 measured barriers to the desorption of H₂ from Si, Ge and diamond, and of HCl and HBr from Ge, with zero-point terms added and the lowest of our mechanisms for each, r²SCAN+rVV10 was off by 0.33 eV on average (15% of their mean size), and too high in 4. On the same structures the error was 0.34 eV (15%) in HSE06-D3(BJ), 0.43 eV (19%) in rev-vdW-DF2, 0.49 eV (21%) in RPBE. Of 8 differences over 0.3 eV between those cases, r²SCAN+rVV10 had the right sign in 8, and was off by 0.63 eV (39%) on average. Most of the references rest on desorption peaks with an assumed prefactor, and are uncertain by about 15%. The largest misses, on diamond, are each for one mechanism. RPBE has no dispersion term, so can put a state that dispersion binds, as it does a large adsorbed molecule, far too high. The methods' agreement is therefore also counted without it."}, {"for": ["at the two atoms of one dimer (Si–Cl and Si–H)", "with both atoms from the first of two neighbouring top atoms that aren't dimerised (SiH–Cl and SiH–H)", "with one atom from each of two neighbouring top atoms that aren't dimerised (SiH–Cl and SiH–H)"], "about": "Plane-wave PAW DFT on slabs in the DFT code, with no zero-point terms. A learned potential proposed the structures, r²SCAN+rVV10 converged them, and any other method is a single point on those. This sort of step missed our check against measurements. Against 6 measured barriers to the desorption of H₂ from Si, Ge and diamond, and of HCl and HBr from Ge, with zero-point terms added and the lowest of our mechanisms for each, r²SCAN+rVV10 was off by 0.33 eV on average (15% of their mean size), and too high in 4. On the same structures the error was 0.34 eV (15%) in HSE06-D3(BJ), 0.43 eV (19%) in rev-vdW-DF2, 0.49 eV (21%) in RPBE. Of 8 differences over 0.3 eV between those cases, r²SCAN+rVV10 had the right sign in 8, and was off by 0.63 eV (39%) on average. Most of the references rest on desorption peaks with an assumed prefactor, and are uncertain by about 15%. The largest misses, on diamond, are each for one mechanism. RPBE has no dispersion term, so can put a state that dispersion binds, as it does a large adsorbed molecule, far too high. The methods' agreement is therefore also counted without it. A value “on a cluster” is a hybrid's on the slab, corrected to the named method on a cluster that is cut from it, and so isn't independent of that hybrid's."}], "members": [{"member": "at neighbouring atoms of two dimers in one row (Si–Cl and Si–H)", "r²SCAN+rVV10": 3.11, "HSE06-D3(BJ)": 3.1, "rev-vdW-DF2": 3.05, "RPBE": 2.82}, {"member": "at the two atoms of one dimer (Si–Cl and Si–H)", "note": "No saddle was found.", "r²SCAN+rVV10": 3.02, "CCSD(T) on a cluster": 2.89, "HSE06-D3(BJ)": 2.95, "rev-vdW-DF2": 2.79, "RPBE": 2.51, "ωB97M-V on a cluster": 3.09}, {"member": "with both atoms from the first of two neighbouring top atoms that aren't dimerised (SiH–Cl and SiH–H)", "r²SCAN+rVV10": 2.75, "CCSD(T) on a cluster": 3.0, "HSE06-D3(BJ)": 2.74, "rev-vdW-DF2": 2.49, "RPBE": 2.39, "ωB97M-V": 2.99}, {"member": "with one atom from each of two neighbouring top atoms that aren't dimerised (SiH–Cl and SiH–H)", "r²SCAN+rVV10": 2.16, "CCSD(T) on a cluster": 2.43, "HSE06-D3(BJ)": 2.23, "rev-vdW-DF2": 2.01, "RPBE": 2.09, "ωB97M-V": 2.43}], "agreement": {"margin": 0.03, "all methods but RPBE and CCSD(T) on a cluster and ωB97M-V on a cluster": {"on_each_member's_sign": {"agree": 4, "disagree": 0}, "on_each_pair's_order": {"agree": 6, "disagree": 0}}, "all methods": {"on_each_member's_sign": {"agree": 4, "disagree": 0}, "on_each_pair's_order": {"agree": 5, "disagree": 1}}, "HSE06-D3(BJ) against r²SCAN+rVV10": {"on_each_member's_sign": {"agree": 4, "disagree": 0}, "on_each_pair's_order": {"agree": 6, "disagree": 0}, "mean_difference": -0.005, "mean_absolute_difference_as_percent_of_the_mean_size": 1.4, "mean_absolute_difference_in_changes_between_members_as_percent_of_their_mean_size": 13.5}, "rev-vdW-DF2 against r²SCAN+rVV10": {"on_each_member's_sign": {"agree": 4, "disagree": 0}, "on_each_pair's_order": {"agree": 6, "disagree": 0}, "mean_difference": -0.175, "mean_absolute_difference_as_percent_of_the_mean_size": 6.3, "mean_absolute_difference_in_changes_between_members_as_percent_of_their_mean_size": 21.8}, "ωB97M-V against r²SCAN+rVV10": {"on_each_member's_sign": {"agree": 2, "disagree": 0}, "on_each_pair's_order": {"agree": 1, "disagree": 0}, "mean_difference": 0.255, "mean_absolute_difference_as_percent_of_the_mean_size": 10.4, "mean_absolute_difference_in_changes_between_members_as_percent_of_their_mean_size": 5.1}, "RPBE against r²SCAN+rVV10": {"on_each_member's_sign": {"agree": 4, "disagree": 0}, "on_each_pair's_order": {"agree": 6, "disagree": 0}, "mean_difference": -0.308, "mean_absolute_difference_as_percent_of_the_mean_size": 11.1, "mean_absolute_difference_in_changes_between_members_as_percent_of_their_mean_size": 44.6}, "CCSD(T) on a cluster against r²SCAN+rVV10": {"on_each_member's_sign": {"agree": 3, "disagree": 0}, "on_each_pair's_order": {"agree": 2, "disagree": 1}, "mean_difference": 0.13, "mean_absolute_difference_as_percent_of_the_mean_size": 8.2, "mean_absolute_difference_in_changes_between_members_as_percent_of_their_mean_size": 46.5}}}, {"quantity": "the reaction energy, in eV", "methods_and_checks": [{"for": ["at neighbouring atoms of two dimers in one row (Si–Cl and Si–H)"], "about": "Plane-wave PAW DFT on slabs in the DFT code, with no zero-point terms. A learned potential proposed the structures, r²SCAN+rVV10 converged them, and any other method is a single point on those. This sort of step missed our check against measurements. Against 6 measured barriers to the desorption of H₂ from Si, Ge and diamond, and of HCl and HBr from Ge, with zero-point terms added and the lowest of our mechanisms for each, r²SCAN+rVV10 was off by 0.33 eV on average (15% of their mean size), and too high in 4. On the same structures the error was 0.34 eV (15%) in HSE06-D3(BJ), 0.43 eV (19%) in rev-vdW-DF2, 0.49 eV (21%) in RPBE. Of 8 differences over 0.3 eV between those cases, r²SCAN+rVV10 had the right sign in 8, and was off by 0.63 eV (39%) on average. Most of the references rest on desorption peaks with an assumed prefactor, and are uncertain by about 15%. The largest misses, on diamond, are each for one mechanism. RPBE has no dispersion term, so can put a state that dispersion binds, as it does a large adsorbed molecule, far too high. The methods' agreement is therefore also counted without it."}, {"for": ["at the two atoms of one dimer (Si–Cl and Si–H)", "with both atoms from the first of two neighbouring top atoms that aren't dimerised (SiH–Cl and SiH–H)", "with one atom from each of two neighbouring top atoms that aren't dimerised (SiH–Cl and SiH–H)"], "about": "Plane-wave PAW DFT on slabs in the DFT code, with no zero-point terms. A learned potential proposed the structures, r²SCAN+rVV10 converged them, and any other method is a single point on those. This sort of step missed our check against measurements. Against 6 measured barriers to the desorption of H₂ from Si, Ge and diamond, and of HCl and HBr from Ge, with zero-point terms added and the lowest of our mechanisms for each, r²SCAN+rVV10 was off by 0.33 eV on average (15% of their mean size), and too high in 4. On the same structures the error was 0.34 eV (15%) in HSE06-D3(BJ), 0.43 eV (19%) in rev-vdW-DF2, 0.49 eV (21%) in RPBE. Of 8 differences over 0.3 eV between those cases, r²SCAN+rVV10 had the right sign in 8, and was off by 0.63 eV (39%) on average. Most of the references rest on desorption peaks with an assumed prefactor, and are uncertain by about 15%. The largest misses, on diamond, are each for one mechanism. RPBE has no dispersion term, so can put a state that dispersion binds, as it does a large adsorbed molecule, far too high. The methods' agreement is therefore also counted without it. A value “on a cluster” is a hybrid's on the slab, corrected to the named method on a cluster that is cut from it, and so isn't independent of that hybrid's."}], "members": [{"member": "at neighbouring atoms of two dimers in one row (Si–Cl and Si–H)", "r²SCAN+rVV10": 3.11, "HSE06-D3(BJ)": 3.1, "rev-vdW-DF2": 3.05, "RPBE": 2.72}, {"member": "at the two atoms of one dimer (Si–Cl and Si–H)", "r²SCAN+rVV10": 3.02, "CCSD(T) on a cluster": 2.89, "HSE06-D3(BJ)": 2.95, "rev-vdW-DF2": 2.79, "RPBE": 2.51, "ωB97M-V on a cluster": 3.09}, {"member": "with both atoms from the first of two neighbouring top atoms that aren't dimerised (SiH–Cl and SiH–H)", "r²SCAN+rVV10": 2.57, "CCSD(T) on a cluster": 2.66, "HSE06-D3(BJ)": 2.54, "rev-vdW-DF2": 2.33, "RPBE": 1.97, "ωB97M-V": 2.67}, {"member": "with one atom from each of two neighbouring top atoms that aren't dimerised (SiH–Cl and SiH–H)", "r²SCAN+rVV10": 1.01, "CCSD(T) on a cluster": 1.02, "HSE06-D3(BJ)": 0.99, "rev-vdW-DF2": 0.96, "RPBE": 0.52, "ωB97M-V": 1.1}], "agreement": {"margin": 0.03, "all methods but RPBE and CCSD(T) on a cluster and ωB97M-V on a cluster": {"on_each_member's_sign": {"agree": 4, "disagree": 0}, "on_each_pair's_order": {"agree": 6, "disagree": 0}}, "all methods": {"on_each_member's_sign": {"agree": 4, "disagree": 0}, "on_each_pair's_order": {"agree": 6, "disagree": 0}}, "HSE06-D3(BJ) against r²SCAN+rVV10": {"on_each_member's_sign": {"agree": 4, "disagree": 0}, "on_each_pair's_order": {"agree": 6, "disagree": 0}, "mean_difference": -0.0325, "mean_absolute_difference_as_percent_of_the_mean_size": 1.3, "mean_absolute_difference_in_changes_between_members_as_percent_of_their_mean_size": 2.8}, "rev-vdW-DF2 against r²SCAN+rVV10": {"on_each_member's_sign": {"agree": 4, "disagree": 0}, "on_each_pair's_order": {"agree": 6, "disagree": 0}, "mean_difference": -0.145, "mean_absolute_difference_as_percent_of_the_mean_size": 6.0, "mean_absolute_difference_in_changes_between_members_as_percent_of_their_mean_size": 11.0}, "ωB97M-V against r²SCAN+rVV10": {"on_each_member's_sign": {"agree": 2, "disagree": 0}, "on_each_pair's_order": {"agree": 1, "disagree": 0}, "mean_difference": 0.095, "mean_absolute_difference_as_percent_of_the_mean_size": 5.3, "mean_absolute_difference_in_changes_between_members_as_percent_of_their_mean_size": 0.6}, "RPBE against r²SCAN+rVV10": {"on_each_member's_sign": {"agree": 4, "disagree": 0}, "on_each_pair's_order": {"agree": 6, "disagree": 0}, "mean_difference": -0.497, "mean_absolute_difference_as_percent_of_the_mean_size": 20.5, "mean_absolute_difference_in_changes_between_members_as_percent_of_their_mean_size": 9.6}, "CCSD(T) on a cluster against r²SCAN+rVV10": {"on_each_member's_sign": {"agree": 3, "disagree": 0}, "on_each_pair's_order": {"agree": 3, "disagree": 0}, "mean_difference": -0.01, "mean_absolute_difference_as_percent_of_the_mean_size": 3.5, "mean_absolute_difference_in_changes_between_members_as_percent_of_their_mean_size": 10.9}}}]}